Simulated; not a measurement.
{"formula": "KLiICl", "space_group": "P3m1", "property": "effective masses", "method": {"name": "r²SCAN+rVV10 without spin–orbit coupling or phonons, as the bare bands' conductivity masses, averaged over each edge's carriers at 300 K", "program": "The DFT code and BoltzTraP2 26.3.1", "known_error": "In our tests against HSE06 with spin–orbit coupling, r²SCAN's mean masses were 8% off for the electrons of 12 semiconductors and 13% off for the holes of nine, which were mostly too light."}, "notes": ["A carrier's mass is the harmonic mean over directions.", "The distance to the next band is the least at one k-point, among the states within 0.1 eV of the edge.", "Spin–orbit coupling on its heavy atoms can change the masses markedly.", "Spin–orbit coupling splits a degenerate valence top, and can make the holes' density-of-states mass lighter.", "The remaining notes are on the crystal's structure and ground state.", "The gap of a halide in r²SCAN+rVV10 is typically 25 to 35% too narrow, by our tests.", "With spin–orbit coupling a gap in r²SCAN+rVV10 is usually too narrow, so it needn't be nearer the real one than the gap without."], "values": {"electron_mass_mₑ": 0.4, "electron_masses_by_direction_mₑ": {"in the ab plane": 0.37, "along c": 0.5}, "electron_density_of_states_mass_mₑ": 0.4, "effective_density_of_conduction_states_at_300_K_per_cm3": 6.3e+18, "conduction_bottom_at": "Γ", "distance_to_the_next_conduction_band_eV": 1.27, "hole_mass_mₑ": 1.9, "hole_masses_by_direction_mₑ": {"in the ab plane": 1.3, "along c": 13}, "hole_density_of_states_mass_mₑ": 3.9, "effective_density_of_valence_states_at_300_K_per_cm3": 1.9e+20, "valence_top_at": "Γ", "distance_to_the_next_valence_band_eV": 0.0}, "structure": {"cell": {"a": 4.588, "c": 7.169}, "sites": [["K", "1a", 0, 0, 0], ["Li", "1b", "1/3", "2/3", 0.5059], ["I", "1c", "2/3", "1/3", 0.6598], ["Cl", "1b", "1/3", "2/3", 0.1937]], "relaxed_in": "r²SCAN+rVV10", "starting_structure": "a calculated one from the Alexandria database"}, "ground_state": {"method": "r²SCAN+rVV10", "program": "dft", "energy_above_hull_meV_per_atom": 92, "magnetic_order": "none"}, "notes_on_the_results": {"notes": ["Two bands meet at the valence top, to within 5 meV."]}, "run_times": {"this_property": ["r²SCAN+rVV10 single point with band energies, 5 runs (4 atoms, 100 k-points): from 4 s (bands at 1 k-point) to 13 s (bands at 201 k-points) on 4 vCPUs (Intel Xeon), summing to 41 s.", "r²SCAN+rVV10 single point with band energies, 2 runs (4 atoms, 100 k-points, bands at 320 k-points): 5 to 7 s each on 16 vCPUs (Intel Xeon).", "BoltzTraP2, band interpolation and Boltzmann transport (4 atoms, 4 bands, 499 irreducible k-points): 24 s on 4 vCPUs (AMD EPYC).", "Together these used 7.5 vCPU-minutes."]}}